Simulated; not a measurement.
{"formula": "C6H3N3O9", "space_group": "P2_1", "property": "refractive index and optical absorption", "method": {"name": "r²SCAN+rVV10 by independent particles, moved to HSE06's gap, without excitons, local fields, phonons or spin–orbit coupling", "program": "dft", "known_error": "In our tests on three crystals of molecules or rare-gas atoms the refractive index was 6 to 9% too high, partly because their relaxed cells are denser than the measured ones."}, "notes": ["Local fields, which are strong in a molecule or a molecular ion, would lower the index most along its bonds, and can halve the birefringence, though they hardly changed a carbonate's.", "The onsets rest on HSE06's gap, which is too narrow in such crystals, and leave out excitons, which lower a real edge and so take back much of that error, or reverse it. In our two tests, that gap lay 0.3 and 0.4 eV above the measured edge of absorption.", "Coordinates of k are in the reciprocal axes of the conventional cell.", "The remaining notes are on the crystal's structure and ground state.", "In a crystal of molecules, the gap in r²SCAN+rVV10 was typically 35 to 45% narrower than by G₀W₀ in our tests."], "structure": {"cell": {"a": 8.057, "b": 6.166, "c": 9.035, "beta": 108.01}, "sites": [["C", "2a", 0.0562, 0, 0.181], ["C", "2a", 0.0661, 0.8833, 0.715], ["C", "2a", 0.1159, 0.3453, 0.3297], ["C", "2a", 0.121, 0.5505, 0.866], ["C", "2a", 0.1754, 0.1486, 0.28], ["C", "2a", 0.1859, 0.7354, 0.8126], ["H", "2a", 0.2385, 0.8191, 0.1713], ["H", "2a", 0.3435, 0.42, 0.4416], ["H", "2a", 0.3787, 0.8878, 0.7949], ["O", "2a", 0.0358, 0.2186, 0.5999], ["O", "2a", 0.1079, 0.8242, 0.1276], ["O", "2a", 0.2241, 0.4845, 0.4168], ["O", "2a", 0.2319, 0.2182, 0.9642], ["O", "2a", 0.29, 0.0681, 0.6643], ["O", "2a", 0.3388, 0.506, 0.0969], ["O", "2a", 0.3546, 0.7626, 0.8554], ["O", "2a", 0.4084, 0.9333, 0.2801], ["O", "2a", 0.4617, 0.2308, 0.411], ["N", "2a", 0.132, 0.0671, 0.6565], ["N", "2a", 0.2398, 0.4152, 0.9823], ["N", "2a", 0.3553, 0.1025, 0.3252]], "relaxed_in": "r²SCAN+rVV10", "starting_structure": "a measured one from the Crystallography Open Database"}, "values": {"refractive_index_at_long_wavelengths": 1.92, "electronic_permittivity": 3.68, "refractive_index_at_589_nm": 2.03, "refractive_index_at_589_nm_by_polarisation": {"at 5° from c": 1.69, "along b": 2.12, "nearly perpendicular to the bc plane": 2.25}, "birefringence_at_long_wavelengths": 0.465, "birefringence_at_589_nm": 0.563, "abbe_number": 9.6, "onset_of_direct_absorption_at_1_per_μm_eV": 3.41, "onset_above_band_gap_eV": 0.09, "onset_of_direct_absorption_at_10_per_μm_eV": 3.62, "direct_absorption_at_589_nm_per_μm": 0, "efficiency_of_an_ideal_solar_cell_0.5_μm_thick_by_direct_absorption_percent": 1.6}, "ground_state": {"method": "r²SCAN+rVV10", "program": "dft", "energy_above_hull_meV_per_atom": 625, "magnetic_order": "none"}, "notes_on_the_results": {"notes": ["Every transition is moved up by 0.85 eV, which makes the least direct gap 3.38 eV, as in HSE06. The band gap in HSE06 is 3.32 eV, and without phonons nothing is absorbed between the two.", "The transition across r²SCAN+rVV10's least direct gap, at a point near k = (0.25, 0, −0.08), is weak: its Kane energy 2|p|²/m is 0.05 eV, as a mean over polarisations. The first transition at that point whose mean Kane energy is 1 eV or more lies 0.56 eV higher.", "Some polarisation reaches 1 per μm at 3.38 eV, and at 3.57 eV all of them do, a spread of 0.20 eV. The first polarisation lies along b and the last nearly perpendicular to the ab plane, 90° apart.", "Up to 10 eV, the mean ε₂, smoothed by 0.1 eV, has 5 peaks, of which the lowest in energy and the most prominent are 8.2 at 4.0 eV, 4.7 at 5.7 eV, 1.9 at 6.4 eV and 1.7 at 8.3 eV.", "The remaining notes are on the crystal's structure and ground state.", "Its volume ends 7% smaller and its cell's c ends 7% shorter than in the measured structure from which it began. The calculation leaves out thermal and zero-point expansion."]}, "run_times": {"this_property": ["HSE06 single point with band energies (42 atoms, 24 k-points, bands at 5 k-points): 58 s on 16 vCPUs (Intel Xeon).", "r²SCAN+rVV10 single point with independent-particle optics (42 atoms, 36 k-points, 18-point k-mesh for the optics, 199 bands, k·p interpolation between the k-points): 29 s on 16 vCPUs (Intel Xeon).", "r²SCAN+rVV10 single point with independent-particle optics (42 atoms, 36 k-points, 1 k-point for the optics, 60 empty bands): 26 s on 16 vCPUs (AMD EPYC).", "Together these used 30 vCPU-minutes."]}}